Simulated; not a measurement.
{"formula": "Ni3Fe2Sb(PO4)6", "space_group": "R3", "property": "Bader charges", "method": {"name": "r²SCAN+U (U = 2.4 eV on Ni and 2.5 eV on Fe), with Bader's analysis of the density", "program": "our DFT code", "known_error": "In our tests on over 100 crystals, our DFT code's and VASP's mean charges of an element differed by 0.01 e in the median, and by about 0.3 e at most, in perchlorates, where our DFT code's match a calculation with all the electrons."}, "notes": ["Sites are numbered by element in the order of the structure's list, and are given only where an element's atoms differ by 0.05 e or more.", "A Bader charge is not an oxidation state: in a salt it's usually smaller, and in an alloy it also counts how the atoms share the space.", "Our own script averages the atoms' charges, and gives any maximum of the density on a bond between two like atoms of a non-metal or metalloid to those atoms.", "Electrons between the atoms, as in an electride, count as an atom's unless the density has a maximum there.", "The values leave out spin–orbit coupling.", "The remaining notes are on the crystal's structure and ground state.", "r²SCAN+U can choose the wrong magnetic order, or give one to a crystal that really has none."], "caution": "The crystal's structure or ground state is in some doubt; see the notes after the results.", "values": {"mean_charges_e": {"Ni": 1.5, "Fe": 2.04, "Sb": 3.23, "P": 3.89, "O": -1.46}, "charges_of_unlike_sites_e": {"Fe1": 2.06, "Fe2": 2.01, "O1": -1.44, "O2": -1.48, "O3": -1.48, "O4": -1.47, "O5": -1.44, "O6": -1.46, "O7": -1.49, "O8": -1.45}, "mean_basin_volumes_Å3": {"Ni": 8.4, "Fe": 8.6, "Sb": 8.7, "P": 2.9, "O": 14.8}}, "structure": {"cell": {"a": 8.589, "c": 20.149}, "sites": [["Ni", "3a", 0, 0, 0], ["Ni", "3a", 0, 0, 0.2119], ["Ni", "3a", 0, 0, 0.4966], ["Fe", "3a", 0, 0, 0.3548], ["Fe", "3a", 0, 0, 0.864], ["Sb", "3a", 0, 0, 0.7118], ["P", "9b", 0.0049, 0.7069, 0.1043], ["P", "9b", 0.0385, 0.367, 0.2695], ["O", "9b", -0.0024, 0.8265, 0.4267], ["O", "9b", 0.01, 0.1793, 0.2858], ["O", "9b", 0.0022, 0.7965, 0.1671], ["O", "9b", 0.0126, 0.2042, 0.6676], ["O", "9b", 0.0087, 0.8356, 0.7804], ["O", "9b", 0.1315, 0.6714, 0.7078], ["O", "9b", 0.1488, 0.4583, 0.2102], ["O", "9b", 0.1655, 0.4829, 0.5931]], "relaxed_in": "r²SCAN+U (U = 2.4 eV on Ni and 2.5 eV on Fe)", "starting_structure": "a calculated one from the Alexandria database"}, "ground_state": {"method": "r²SCAN+U", "program": "our DFT code", "energy_above_hull_meV_per_atom": 108, "magnetic_order": "ferrimagnetic", "kind_of_order_is_decided_in_this_method": false}, "notes_on_the_results": {"notes": ["The remaining notes are on the crystal's structure and ground state.", "The magnetic order is undecided, since the lowest states are too close to rank with confidence.", "The ground state's Fermi level lies about 0.1 eV below a gap of about 1.1 eV, with 1 hole between them for every 36 atoms.", "The crystal comes out as a metal with its U, which suits insulators: a U favours moments, and an order of charges or orbitals that would open a gap can be missed."]}, "run_times": {"this_property": ["Our DFT code, r²SCAN+U single point with Bader charges (36 atoms, 6×6×6 k-mesh, spin-polarised): 4.7 min on 16 vCPUs (Intel Xeon)."]}}